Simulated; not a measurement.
{"formula": "Gd2Mo4O15", "space_group": "P-1", "property": "a calculation that gave no result", "of": {"calculation": "the dielectric response"}, "method": {"name": "the dielectric response, for the crystal as relaxed in r²SCAN", "program": "dft"}, "notes": ["Perturbation theory here doesn't take r²SCAN with spin. So this calculation moves atoms for the vibrations and the Born charges, and takes the electronic permittivity from HSE06, or failing that from PBEsol. It also repeats the whole in PBEsol, for comparison.", "The remaining notes are on the crystal's structure and ground state.", "The gap in r²SCAN is typically 20 to 30% too narrow, by our tests.", "r²SCAN can choose the wrong magnetic order, or give one to a crystal that really has none."], "caution": "The crystal's structure or ground state is in some doubt; see the notes after the results.", "structure": {"cell": {"a": 9.344, "b": 10.924, "c": 11.472, "alpha": 104.42, "beta": 109.26, "gamma": 108.98}, "sites": [["Gd", "2i", 0.2142, 0.5561, 0.5894], ["Gd", "2i", 0.2355, 0.7239, 0.1754], ["Gd", "2i", 0.3358, 0.1598, 0.7981], ["Mo", "2i", 0.0664, 0.3687, 0.2023], ["Mo", "2i", 0.0859, 0.8115, 0.4473], ["Mo", "2i", 0.0885, 0.032, 0.1818], ["Mo", "2i", 0.2666, 0.4823, 0.9188], ["Mo", "2i", 0.4153, 0.2771, 0.5187], ["Mo", "2i", 0.4765, 0.0654, 0.1337], ["O", "1a", 0, 0, 0], ["O", "2i", 0.0301, 0.4349, 0.3419], ["O", "2i", 0.0339, 0.6594, 0.4881], ["O", "2i", 0.0529, 0.4204, 0.8865], ["O", "2i", 0.0954, 0.0049, 0.8013], ["O", "2i", 0.1034, 0.1993, 0.666], ["O", "2i", 0.1085, 0.8783, 0.1671], ["O", "2i", 0.1199, 0.7132, 0.9491], ["O", "2i", 0.1485, 0.2452, 0.2251], ["O", "2i", 0.1892, 0.9655, 0.5939], ["O", "2i", 0.2197, 0.51, 0.1984], ["O", "2i", 0.2271, 0.8078, 0.3774], ["O", "2i", 0.2453, 0.1178, 0.3807], ["O", "2i", 0.2896, 0.5169, 0.7825], ["O", "2i", 0.3259, 0.1103, 0.1653], ["O", "2i", 0.3344, 0.3545, 0.9448], ["O", "2i", 0.3324, 0.786, 0.7524], ["O", "2i", 0.3409, 0.4035, 0.5474], ["O", "2i", 0.3836, 0.6447, 0.0655], ["O", "2i", 0.4156, 0.0596, 0.9602], ["O", "2i", 0.4159, 0.6649, 0.5213], ["O", "2i", 0.4535, 0.9268, 0.198], ["O", "2i", 0.4739, 0.2353, 0.6619]], "relaxed_in": "r²SCAN", "starting_structure": "a measured one from the Crystallography Open Database"}, "ground_state": {"method": "r²SCAN", "program": "dft", "energy_above_hull_meV_per_atom": 0, "magnetic_order": "antiferromagnetic", "kind_of_order_is_decided_in_this_method": false}, "notes_on_the_results": {"notes": ["It was stopped before it finished.", "The remaining notes are on the crystal's structure and ground state.", "The magnetic order is undecided, since the lowest states are too close to rank with confidence."]}, "run_times": {"this_calculation": ["r²SCAN finite-difference Γ-point phonons with their ground state, unfinished (63 atoms, 3×3×3 k-mesh, spin-polarised): 13 h on 16 vCPUs (AMD EPYC)."]}}